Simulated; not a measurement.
{"formula": "Li2In2SiS6", "space_group": "Cc", "property": "relaxed structure and ground state", "method": {"name": "BLYP", "program": "dft", "in_general": "The crystal is relaxed with density functional theory in a plane-wave PAW code, using BLYP, a GGA functional, with spin. DFT starts from a learned potential's guess (PET-MAD or PET-OMat) where that lies near the starting structure, and from the starting structure too where the guess goes far. A few collinear magnetic orders are tried wherever a moment survives, and the relaxation keeps the starting symmetry unless such an order lowers it. All this is at 0 K, for perfectly ordered crystals, without zero-point energy, spin–orbit coupling, a Hubbard U or long-range dispersion forces."}, "values": {"volume_Å3_per_atom": 24.52, "density_g_per_cm3": 2.86, "formation_energy_eV_per_atom": -0.918, "band_gap_eV": 1.94, "least_direct_gap_eV": 1.94, "magnetic_order": "none"}, "structure": {"cell": {"a": 12.538, "b": 7.302, "c": 12.535, "beta": 109.96}, "sites": [["Li", "4a", 0, 0.1034, 0], ["Li", "4a", 0.2057, 0.2893, 0.6589], ["In", "4a", 0.0171, 0.4033, 0.307], ["In", "4a", 0.3433, 0.0668, 0.0023], ["Si", "4a", 0.2707, 0.2276, 0.247], ["S", "4a", 0.0128, 0.2547, 0.4886], ["S", "4a", 0.2013, 0.2447, 0.0651], ["S", "4a", 0.2065, 0.0156, 0.7994], ["S", "4a", 0.2178, 0.4722, 0.3123], ["S", "4a", 0.3926, 0.2277, 0.6176], ["S", "4a", 0.4527, 0.2402, 0.3085]], "relaxed_in": "BLYP", "starting_structure": "a measured one from the Crystallography Open Database", "before_relaxation": {"space_group": "Cc", "cell": {"a": 12.074, "b": 7.022, "c": 12.08, "beta": 110.06}, "sites": [["Li", "4a", 0, 0.0979, 0], ["Li", "4a", 0.2106, 0.3069, 0.6538], ["In", "4a", 0.0235, 0.402, 0.3089], ["In", "4a", 0.3443, 0.0703, 0.0039], ["Si", "4a", 0.2761, 0.2326, 0.2491], ["S", "4a", 0.0171, 0.2553, 0.4912], ["S", "4a", 0.2023, 0.2611, 0.0637], ["S", "4a", 0.2066, 0.0141, 0.7994], ["S", "4a", 0.2287, 0.4776, 0.3252], ["S", "4a", 0.397, 0.2287, 0.6183], ["S", "4a", 0.4616, 0.2431, 0.3035]]}}, "measured": ["Measured at an unlisted temperature: a = 12.074 Å, b = 7.022 Å, c = 12.080 Å and β = 110.06° (Yin et al., Inorganic Chemistry, 2012; COD 4329223). The relaxed volume is 12.1% larger. In the measured cell, the relaxed fractional coordinates put every atom within 0.15 Å of its measured place."], "notes_on_the_results": {"notes": ["Relaxed Li₂In₂SiS₆: space group Cc, 22 atoms in the primitive cell, 24.52 Å³ per atom, 2.86 g/cm³", "Neighbours: Li1 and Li2 have 4 S at 2.54 to 2.66 Å [LiS₄, with angles of 90 to 124°]. In1 and In2 have 4 S at 2.54 to 2.59 Å [InS₄ tetrahedron, angles 95 to 119°]. Si has 4 S (1 at 2.14, 2 at 2.15 and 1 at 2.16 Å) [SiS₄ tetrahedron, angles 105 to 113°]. S1 and S5 have 2 In at 2.54 to 2.55 Å and 2 Li at 2.61 to 2.64 Å. S2, S3, S4 and S6 have 1 Si at 2.14 to 2.16 Å, 1 In at 2.54 to 2.59 Å and 1 Li at 2.54 to 2.66 Å. The shortest In–Si distance is 3.68 Å, Li–Si 3.69 Å, In–In 3.80 Å, Li–Li 3.92 Å and Li–In 3.92 Å.", "DFT ends in this structure both from the starting structure and from a learned potential's guess.", "Formation energy: −0.918 eV per atom, from bcc Li (space group Im-3m), tetragonal In (space group I4/mmm), Si (space group Fd-3m) and orthorhombic S₈ (space group Fddd).", "Magnetism: no moments survive from a start with parallel spins.", "Band gap (BLYP): 1.94 eV, direct, at Γ."]}, "run_times": {"this_calculation": ["The learned potential PET-MAD, first guess at the structure, which DFT may not use (22 atoms): 13 s on 4 vCPUs (AMD EPYC).", "BLYP single point, 3 runs (22 atoms): from 35 s (75 k-points) to 52 s (24 k-points, spin-polarised) on 4 vCPUs (Intel Xeon), summing to 2.3 min.", "BLYP relaxation (22 atoms, 24 k-points, 9 steps): 12 s on 16 vCPUs (Intel Xeon).", "BLYP relaxation (22 atoms, 15 k-points, 6 steps): 24 s on 4 vCPUs (Intel Xeon).", "BLYP single point with band energies (22 atoms, 24 k-points, bands at 54 k-points): 17 s on 16 vCPUs (AMD EPYC).", "BLYP single point with band energies (22 atoms, 24 k-points, bands at 5 k-points): 16 s on 4 vCPUs (Intel Xeon).", "Together these used 21 vCPU-minutes."]}}